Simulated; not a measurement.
{"formula": "Sc2O3", "space_group": "Ia-3", "property": "point defect", "of": {"defect": "Zn on Sc's site", "site": ["Sc", "8a", 0, 0, 0]}, "method": {"name": "HSE06 supercell at one k-point, with the atoms relaxed from where r²SCAN left them after a search in PBEsol, and corrected for its size, with r²SCAN's changes of energy in a larger supercell of 160 atoms", "program": "VASP 6.6.1, with our DFT code for the band gap and the permittivities, and pydefect 0.10.1 for the correction", "known_error": "Only two deep acceptors' levels were checked, which were 0.06 and 0.13 eV deeper than measured; it binds localised holes less deeply than our study in r²SCAN, by up to 2 eV in the widest gaps; those tests had no larger supercell and no relaxation in the hybrid."}, "notes": ["This Zn has no valence electron left to give once the defect's charge is −1, so at +3 the further holes are on the host's atoms, some of which may have formed a new bond. Only the nearest neighbours are listed, so longer bonds may be left out. An element's sites are numbered in the order in which the structure lists them.", "The remaining notes are on the crystal's structure and ground state.", "The gap in r²SCAN is typically 20 to 30% too narrow, by our tests."], "caution": "Some of these results are doubtful; see the notes after them.", "values": {"host_band_gap_eV": 5.72, "stable_charges": null, "transition_levels": [{"charges": "+3/+2", "above_valence_band_eV": 0.74, "below_conduction_band_eV": 4.98}, {"charges": "+2/-1", "above_valence_band_eV": null, "below_conduction_band_eV": null}]}, "structure": {"cell": {"a": 9.836}, "sites": [["Sc", "8a", 0, 0, 0], ["Sc", "24d", 0.2859, 0, 0.25], ["O", "48e", 0.0955, 0.1415, 0.6312]], "relaxed_in": "r²SCAN", "starting_structure": "a measured one from the Crystallography Open Database"}, "ground_state": {"method": "r²SCAN", "program": "our DFT code", "energy_above_hull_meV_per_atom": 0, "magnetic_order": "none"}, "notes_on_the_results": {"notes": ["Charges from +3 to −1 were calculated, in a supercell of 80 atoms whose images lie 9.8 Å apart. There, at one mean-value k-point, away from Γ, VASP relaxed 52 defect structures with PBEsol, and then, with r²SCAN, the best at each charge that the defect held. A relaxation stops, often at its first step in the second functional, once it is predicted to gain under 4 meV more in the first or 8 meV in the second, and that gain is counted. One that runs out of steps may have up to 50 meV left. The size correction (after Kumagai and Oba) uses a static permittivity of 15.6. Each of two sites of Sc had its own search through the charges. The numbers here are for the site Sc1, on which the defect costs least in r²SCAN, to within 0.05 eV, at a charge of 0.", "VASP then relaxed the perfect cell and six of the defect's structures in HSE06, on the same lattice. The perfect cell's atoms moved by up to 0.01 Å, which gained 0.01 eV, and the defect's structures were given the same moves beforehand. The valence-band top is the perfect cell's highest level, moved by r²SCAN's step from its k-point to the true top. The gap of 5.72 eV is HSE06's by our DFT code on r²SCAN's structure, plus the 0.02 eV by which relaxing widened it at the cell's k-point.", "The study in r²SCAN has these doubts. The closed shell at a charge of +1 came out unstable beside a stable open one, from whose structure it wasn't started. So a lower form or spin of it may have been missed, and its energy and levels aren't settled. By this method a hole also traps itself in the perfect crystal, by 0.44 eV, so no more than the rest of its depth binds it to the defect. The hybrid started only from its structures, so a level beside a charge of +1 isn't settled here either.", "With r²SCAN, VASP also relaxed the states that are stable or nearly so in a larger supercell, of 160 atoms whose images lie 13.9 Å apart, and corrected them likewise. That changed their energies by 0.00 eV at +3, +0.04 eV at +2, −0.04 eV at +1, −0.03 eV at 0 and +0.02 eV at −1. HSE06 wasn't run in that cell, and its energies at those charges are given the same changes.", "As the Fermi level rises through the gap, the defect's charge seems to go from +3 to +2, then −1. (+3/+2) lies 0.74 eV above the valence-band top and 4.98 eV below the conduction-band bottom. (+2/−1) isn't settled, and came out 0.74 eV above the valence-band top and 4.97 eV below the conduction-band bottom. It takes more than one electron at once, but there the charge +1 lies 0.09 eV higher and 0 lies 0.01 eV higher, so near that a negative U isn't shown.", "Counting from the valence-band top, the study from r²SCAN's energies, in HSE06's gap of 5.70 eV on r²SCAN's structure, has (+2/0) unsettled at 0.34 eV; (0/−1) at 1.23 eV. That study's energy at a charge of 0 isn't plain r²SCAN's, whose self-interaction tends to spread a carrier. The trapped hole's energy is taken from its orbital, as calculated in the same structure without that carrier. Not all of that study's levels are settled.", "At a charge of −1, it has 6 O at 2.14 to 2.17 Å, where Sc had 6 O at 2.12 Å. At a charge of +2, with one unpaired electron and 84% of the atoms' spin on two O, it has 4 O at 1.90 to 2.09 Å, where Sc had 6 O at 2.12 Å (of which 2 O are now 2.54 to 2.63 Å away), and lies 0.7 Å off the site, and one O atom has moved 2.0 Å off its site. At a charge of +3, it has 4 O at 1.91 to 2.21 Å, where Sc had 6 O at 2.12 Å (of which 2 O are now 2.56 Å away), and lies 0.9 Å off the site, and one O atom has moved 2.0 Å off its site.", "At a charge of +1 it can rearrange, but the best such structure that was found misses being stable by 0.09 eV where it comes nearest: it has 4 O at 1.95 to 2.12 Å, where Sc had 6 O at 2.12 Å (of which 2 O are now 2.43 Å away), and lies 0.4 Å off the site, and one O atom has moved 1.5 Å off its site.", "The defect's own relaxation in HSE06 gained 1.55 eV at +3, 0.12 eV at +2, 0.03 eV at +1, 0.04 eV at 0 and 0.00 eV at −1. With self-interaction taken out, the study in r²SCAN traps a hole 1.23 eV from the valence-band top, at a charge of 0. Methods can differ by half an eV or more on such a carrier, even on one structure.", "The following capture's numbers are only for information, and aren't settled, since one of its two states isn't counted as stable. At a charge of 0 the defect can capture an electron from the conduction-band bottom, which frees 4.99 eV. The atoms then move, by 1.3 amu^½ Å in mass-weighted distance, and give 0.73 eV to phonons, so the emission peaks at 4.26 eV. Of that relaxation, 0.32 eV is the correction for the cell's size, mostly for the ions' polarisation beyond it. The motion and its forces are only those within the cell. By the forces that set off that motion, the phonons' mean energy is 65 meV, and so the Huang–Rhys factor is 11. That makes the band 0.51 eV wide at half its height in the cold, and 0.56 eV at 300 K. The two states' parabolas cross 6.2 eV up, which is the classical barrier to capture without light. Any error in HSE06's gap passes into these energies. This capture is at the level (0/−1), 0.73 eV above the valence-band top and 4.99 eV below the conduction-band bottom. That isn't among the levels above, since the state at a charge of 0 misses being stable by 0.01 eV where it comes nearest. In that state, with one unpaired electron and 84% of the atoms' spin on four O and one Zn, it has 6 O at 2.05 to 2.22 Å, where Sc had 6 O at 2.12 Å.", "The levels on the other site are only for information, and are from r²SCAN's energies in the first supercell, counted from HSE06's valence-band top. On Sc2 it costs 0.03 eV more in mid-gap, and has (+3/+2) at 0.55 eV; (+2/0) unsettled at 0.59 eV; (0/−1) at 1.22 eV.", "HSE06 often makes so wide a gap too narrow, by a few tenths of an eV or, in the widest, by over 2 eV, so levels may lie further from one edge or both than is given, and one just inside the true gap may be missed.", "The remaining notes are on the crystal's structure and ground state.", "Only estimates put some other structures of this formula higher, so one may still be lower. They rest partly on a stored DFT result in ABINIT's r²SCAN, shifted by a fit to the scale of our DFT code's r²SCAN, and partly on a structure that a learned potential relaxed, and DFT didn't."]}, "run_times": {"this_property": ["Our DFT code, r²SCAN single point (40 atoms, 3×3×3 k-mesh): 9 s on 4 vCPUs (AMD EPYC).", "Our DFT code, HSE06 single point with band energies (40 atoms, 3×3×3 k-mesh, bands at 3 k-points): 2.1 min on 16 vCPUs (AMD EPYC).", "Our DFT code, r²SCAN single point with band energies (40 atoms, 4×4×4 k-mesh, bands at 4 k-points): 6 s on 16 vCPUs (AMD EPYC).", "Our DFT code, r²SCAN DFPT Γ-point phonons, permittivity and Born charges with their ground state (40 atoms, 3×3×3 k-mesh, further k-points of its own for the field's response): 77 s on 16 vCPUs (AMD EPYC).", "pydefect, finite-size charge corrections, 79 runs: 2 to 5 s each on 4 vCPUs, summing to 3.1 min.", "Its runs, timed or not, include those on the perfect crystal, and the semilocal search for the defect's structures."]}}